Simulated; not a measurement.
{"fragment": "Al(C2H5)3", "formula": "AlC6H15", "covered_by": "N(CH3)2*, 4 in the cell, or 2.9 a nm²", "face": "Al₃Ta(110)", "about": "Part of a network of reactions for the thermal atomic layer deposition of Al3Ta on itself. The slab was cut from the crystal at rev-vdW-DF2's lattice (a = 3.846, c = 8.550 Å), and is 8.1 Å thick, with its lowest 57% of atoms held and Al outermost. In rev-vdW-DF2 it had the lowest surface energy of 23 endings of 9 low-index faces that aren't polar, each in its smallest cell, at chemical potentials midway between those of the film's equilibria with its two neighbouring solids. In rev-vdW-DF2's tests of this slab with Cl, CO and an adatom, a finer k-mesh than the energies' moved an energy of adsorption by up to 0.01 eV (0.7%), a wider cell (where the site was the same) by 0.01 eV (0.6%), and more held layers by 0.04 eV (2.3%), where the percentages are of those energies' mean size.", "method": "Plane-wave PAW DFT in our DFT code. rev-vdW-DF2 made the structures and vibrations, from starts that learned potentials proposed, and r²SCAN+rVV10, optB88-vdW and RPBE are single points on those structures. optB88-vdW is close kin to rev-vdW-DF2, so their agreement shows little. RPBE has no dispersion, so it binds large fragments too weakly, to the slab and to each other. A star marks what is adsorbed. Energies are electronic, with no zero-point energy unless they say so. PET-MAD ran with D3 dispersion. The slab is Al66Ta18, with its lowest 48 atoms held, in a cell of 1.40 nm² by 27.5 Å, with a dipole correction. Its k-mesh is 2×2 shifted for structures and 3×3 for energies, which are extrapolated from a Gaussian smearing of 0.2 eV. Each energy had a search for lower electronic states. rev-vdW-DF2's also tested for a magnet, and the other methods have spin only where it found one. In a bond or a structure the slab's atoms are marked (s) and the layer's (l), and z is from the slab's highest atom under the layer alone. Atoms count as bonded within 1.22 times the sum of their covalent radii plus 0.1 Å, and hollows of different stacking aren't told apart. Wavenumbers are with the slab held still, so by the reduced mass the stretch of a bond to one of its atoms is too low, by up to about half where that atom is much the lighter. The layer is held still too, so the stretch of a heavy atom's bond to one of its light atoms can be several times too low. The layer's copies are spectators, and whatever the equation names is added to them. Every structure has that same count, which stay whole on the slab but are arranged anew, and its energy is taken against the layer alone, as its own search arranged it, which needn't be the lowest way. What is added can squeeze the spectators into the rest of a small cell, which can cost more than on a wide face at this coverage. Only a metal atom that is added, bare or in a complex, may bond to spectators, and not if one of its ligands is their like. Any other bond to one counts as another species, and so as another step. Whether such a layer would form, or last at a process's temperature, isn't tested here.", "the_layer_alone_in_rev-vdW-DF2": {"copies_by_their_bonds": {"N to 2 Al": 4}}, "known_errors": ["Against 9 binding energies of H, O and small molecules on Ru, Rh and Ir, derived from measurements, the mean absolute error was 0.33 eV (29% of the mean size) in rev-vdW-DF2, 0.49 (43%) in r²SCAN+rVV10, 0.33 (29%) in optB88-vdW and 0.29 (25%) in RPBE. In rev-vdW-DF2, all of them were too strong. RPBE's error is mostly that of NH₃ and two alkanes, which it binds too weakly or not at all. In rev-vdW-DF2, 7 differences between them of over 0.2 eV (0.61 on average) were 25% off, and 100% had the right sign. So rev-vdW-DF2 missed our pass mark (0.2 eV and 25%, with differences under 50% off and 85% right in sign). Trends between faces are barely tested. No measured case had a halogen, a precursor or a large ligand, or was on Mo or a compound.", "In all 26 whole reactions that were checked against tabulated enthalpies (of metal halides, carbonyls and RuO₄), all four methods put the way from the gaseous precursor to the film too far uphill, by a mean 1.6 to 1.9 eV a molecule (47% to 57% of the mean size). Their spread doesn't show this error, and how it's shared among the steps is unknown.", "That check is of clean faces. Among spectators only two values were checked, water's binding among O on Ru and CO's barrier to burning among O on Rh (with 0.44 of a layer, against the measured 0.5), and the mean absolute error was 0.18 eV (20% of the mean size) in rev-vdW-DF2, 0.33 (37%) in r²SCAN+rVV10, 0.18 (21%) in optB88-vdW and 0.27 (30%) in RPBE. These are too few for a pass.", "A lower arrangement may exist. A fragment that is no step's reactant has seldom had such a start.", "Of 161 random states and tops on covered faces, a search twice as long from another seed found one lower by over 0.1 eV for 29 (18%), by 1.12 eV at most, and only a higher one for 25. It found one for 1 of the 2 that had none.", "In 14 random cases with no spin in the narrower cells, VASP's r²SCAN+rVV10 gave the saddles' heights over their two ends within 0.008 eV of this program's on average (1.0% of their mean size), and 0.04 eV at worst."], "search": "The learned potential PET-MAD relaxed 56 starts, and then 32 changes to the lowest. The starts brought the free molecule down onto the layer or into a hole in it, or took its poses from the clean face, so a lower form may lie behind a barrier. Some were set aside, as it broke up (11 starts); one of the slab's atoms left its site (1 start). Another learned potential relaxed the lowest again. DFT relaxed 5 of the proposed structures.", "reaction": "Al(C2H5)3(g) → Al(C2H5)3*", "its_energy_eV": {"covered": {"rev-vdW-DF2": -0.64, "r²SCAN+rVV10": -0.66, "optB88-vdW": -0.85, "RPBE": 0.29, "range": "1.14 eV, 187% of their mean size (0.21 eV without RPBE)", "signs": "differ, but only by RPBE's"}, "clean": {"rev-vdW-DF2": -1.42, "r²SCAN+rVV10": -1.61, "optB88-vdW": -1.39, "RPBE": -0.05}}, "rise_from_the_clean_face_eV": {"rev-vdW-DF2": 0.78, "r²SCAN+rVV10": 0.95, "optB88-vdW": 0.54, "RPBE": 0.34, "range": "0.61 eV, 93% of their mean size (0.41 eV without RPBE)", "signs": "agree"}, "entrance": "PET-MAD pressed the molecule through the layer onto the slab and lifted it off in several ways, and DFT relaxed only the highest point of the lowest one or two, with the height of its centre held and springs that keep its bonds from stretching far, which can raise it. A point whose layer then moved by over 0.8 Å is passed over, so the easiest way in may be lower. It lay 3.7 Å from the slab, and at -0.23 eV against the free molecule in rev-vdW-DF2. So no clear barrier over the gas was seen, but the potential may hide one further in.", "in_rev-vdW-DF2": {"bonded": "it lies clear of the slab", "bonded_on_the_clean_face": "Al to 2 Al and 1 Ta; C to 1 Al (×2)", "bonds_to_the_slab_Å": "none, and the nearest contact is 3.23 Å", "own_bonds_Å": {"Al1–C2": 1.98, "C2–C5": 1.54, "Al1–C9": 1.98, "C9–C12": 1.54, "Al1–C16": 1.98, "C16–C19": 1.54}, "bader_charge_e": -0.05, "bader_charges_e": {"Al1": 2.23, "C2": -0.67, "C5": 0.03, "C9": -0.66, "C12": 0.04, "C16": -0.66, "C19": 0.03}, "work_function_eV": {"the_layer_alone": 3.22, "with_it": 3.35}, "wavenumbers_cm-1": "28 36 47 51 57 70 77 82 89 98 106 127 181 198 206 249 302 308 463 521 530 619 627 633 884 886 909 924 934 936 982 993 996 1173 1180 1182 1208 1210 1215 1360 1363 1365 1388 1391 1393 1438 1439 1446 1451 1453 1458 2873 2885 2890 2899 2901 2905 2913 2919 2921 2947 2953 2967 2970 2978 2984", "to_the_nearest_spectators_Å": ["H3–H(l) 2.38", "Al1–H(l) 2.49", "H17–H(l) 2.60"], "structure_Å": "Al1 0.00 0.00 4.85; C2 -1.09 1.40 3.96; H3 -0.66 1.56 2.95; H4 -0.88 2.35 4.49; C5 -2.61 1.18 3.86; H6 -3.07 1.05 4.85; H7 -2.85 0.28 3.26; H8 -3.12 2.03 3.36; C9 -0.85 -1.43 5.92; H10 -1.28 -0.95 6.83; H11 -1.73 -1.81 5.38; C12 0.07 -2.59 6.35; H13 0.93 -2.23 6.93; H14 -0.46 -3.34 6.96; H15 0.48 -3.12 5.47; C16 1.97 0.19 4.83; H17 2.43 -0.81 4.70; H18 2.28 0.50 5.85; C19 2.55 1.18 3.80; H20 3.64 1.27 3.87; H21 2.31 0.87 2.77; H22 2.13 2.19 3.93; H(l) -0.32 3.54 1.68; H(l) 0.60 -1.37 2.86; H(l) 4.23 -1.38 2.91"}, "notes": ["Al(C2H5)3* is bound differently on the clean face (Al to 2 Al and 1 Ta; C to 1 Al (×2)), so the two faces' values are of unlike states."], "doubts": ["Some of these results are doubtful; see the notes after them."], "notes_on_the_results": {"doubts": ["On PET-MAD 11 of 56 starts of Al(C2H5)3* broke up, so it may split where it reaches the slab, as most of those starts put it in a ready hole in the layer. Its state is only the lowest that stayed whole.", "In rev-vdW-DF2 1 of 5 starts of Al(C2H5)3* on the clean face didn't stay as they were. The lowest of those became Al(C2H5)2* + C2H5*, 0.01 eV above the given state, which may be short-lived.", "On PET-MAD 37 of 112 starts of Al(C2H5)3* on the clean face broke up, so it may split as it lands. Its state is only the lowest that stayed whole."]}, "run_times": ["a search for a fragment's layers with the learned potential PET-MAD (174 atoms): 5,022 s on 16 vCPUs (AMD EPYC).", "anneals by molecular dynamics, and relaxations with a learned potential, and not DFT (120 atoms): 86 s on one shared H100.", "relaxations with a learned potential, and not DFT, 2 runs (120 to 142 atoms): 1 s each on one shared H100.", "rev-vdW-DF2 relaxation of a slab in our DFT code, 9 runs (120 to 142 atoms): 70 to 494 s each on 16 vCPUs (AMD EPYC, Intel Xeon).", "rev-vdW-DF2 single point on a slab in our DFT code, with a search for lower electronic states, 7 runs (120 to 142 atoms): 32 to 490 s each on 16 vCPUs (AMD EPYC, Intel Xeon).", "a search for a fragment's poses with the learned potential PET-MAD (106 atoms): 1,658 s on 16 vCPUs (AMD EPYC).", "a search for a fragment's poses among spectators with the learned potential PET-MAD (142 atoms): 1,833 s on 16 vCPUs (Intel Xeon).", "r²SCAN+rVV10 single point on a slab in our DFT code, with a search for lower electronic states, 4 runs (120 to 142 atoms): 175 to 673 s each on 16 vCPUs (AMD EPYC, Intel Xeon).", "optB88-vdW single point on a slab in our DFT code, with a search for lower electronic states, 4 runs (120 to 142 atoms): 59 to 178 s each on 16 vCPUs (AMD EPYC, Intel Xeon).", "RPBE single point on a slab in our DFT code, with a search for lower electronic states, 4 runs (120 to 142 atoms): 42 to 222 s each on 16 vCPUs (AMD EPYC, Intel Xeon).", "rev-vdW-DF2 force constants of an adsorbate by finite differences in our DFT code, 4 runs (142 atoms): 599 to 2,001 s each on 16 vCPUs (AMD EPYC, Intel Xeon).", "rev-vdW-DF2 relaxation with a molecule's height held in our DFT code, with the learned potential PET-MAD choosing the steps, 2 runs (142 atoms): 80 to 296 s each on 16 vCPUs (AMD EPYC, Intel Xeon)."]}